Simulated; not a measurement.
{"formula": "La3Ir0.5Sb0.5O7", "space_group": "Cmcm", "property": "random alloy", "of": {"alloy": "La3Ir1-xSbxO7", "x": 0.5}, "method": {"name": "r²SCAN on a special quasirandom cell of 88 atoms, at 0 K and without the entropy of mixing; the gap is HSE06's without spin–orbit coupling, from that cell's highest filled level to its lowest empty one", "program": "The DFT code, and icet 4.0 for the arrangement", "known_error": "In our one test on a magnet of a 4d or 5d metal HSE06's gap was about 2 eV wider than the measured one, and in 44 magnetic insulators of 3d metals it missed by 0.7 eV on average."}, "notes": ["The gap is that of one small arrangement, whose outermost levels may lie on a few atoms, so it can differ in a larger cell.", "In our tests two codes' mixing energies differed by up to 1.3 meV per atom, which here would be 0.06 eV in the interaction parameter.", "Without a U, r²SCAN's gap in a compound with moments on an open d shell can be several times too narrow, or missing.", "HSE06 can hold up the moments of an open d shell, and open a false gap in a compound that is really a metal, or make a real gap far too wide.", "r²SCAN can choose the wrong magnetic order for an end member, or give one to a crystal that really has none.", "Spin–orbit coupling is left out, though it is strong on Ir, and can change or remove the moments, and with them the order and any gap.", "The cell holds only 4 Ir atoms, so it is a rough stand-in for a random alloy.", "The distances are means over each shared site's 6 nearest atoms.", "The formation energy is relative to double hcp La, fcc Ir, rhombohedral Sb and O₂ molecules."], "values": {"band_gap_eV": 1.81, "mixing_energy_meV_per_atom": 1.9, "interaction_parameter_eV_per_shared_site": 0.084, "formation_energy_eV_per_atom": -3.007, "net_spin_moment_μB_per_atom": 0.0, "mean_sizes_of_spin_moments_in_atomic_spheres_μB": {"Ir": 0.8}, "density_g_per_cm3": 6.98, "volume_Å3_per_atom": 14.83, "volume_above_vegards_law_percent": 0.4, "mean_nearest_neighbour_distances_Å": {"Ir–O": 1.99, "Sb–O": 2.0}}, "structure": {"cell": {"a": 11.18, "b": 7.583, "c": 7.695}, "sites": [["La", "4a", 0, 0, 0], ["La", "8g", 0.2241, 0.3047, 0.25], [{"Ir": 0.5, "Sb": 0.5}, "4b", 0, 0.5, 0], ["O", "4c", 0, 0.4164, 0.25], ["O", "8g", 0.1311, 0.0268, 0.25], ["O", "16h", 0.1245, 0.3196, 0.5383]], "relaxed_in": "r²SCAN", "starting_structure": "one between the relaxed La3IrO7 and La3SbO7, both begun in the structure of La3IrO7, which is a calculated one from the Materials Project"}, "ground_state": {"method": "r²SCAN", "program": "dft", "energy_above_hull_meV_per_atom": 2}, "notes_on_the_results": {"notes": ["By a learned potential, La3IrO7 would distort in this structure and gain 2 meV per atom. Its energy and volume leave that out, while the alloy's cell was free to distort, so the mixing energy may be too low, and the departure from Vegard's law may be the distortion's.", "The cell's spins were started in the antiferromagnetic order that was found for La3IrO7. No other start was tried, so a lower state may exist, and a real alloy's spins may be disordered. The mixing energy is taken from each end member's own lowest state, which for La3SbO7 has no moments.", "The search for the arrangement kept half of the Sb atoms on the sites of each direction of spin, as a random alloy has them on average. The cell is partly ordered, since its pairs' correlations miss a random alloy's by up to 1.00, so its mixing energy may differ from a random alloy's.", "The structure is the supercell's average, in La3IrO7's symmetry, and the atoms lie up to 0.30 Å from its sites. A learned potential took the relaxation's first steps, and DFT finished it."]}, "run_times": {"this_property": ["r²SCAN single point, 2 runs (22 atoms): 17 s (96 k-points, light settings) and 27 s (36 k-points, spin-polarised) on 4 vCPUs (AMD EPYC).", "r²SCAN single point, 17 runs (spin-polarised): from 9 s (22 atoms, 96 k-points, light settings) to 11 min (88 atoms, 45 k-points) on 16 vCPUs, summing to 18 min.", "r²SCAN relaxation, 3 runs (spin-polarised): from 24 s (44 atoms, 36 k-points, 4 steps) to 5.1 min (88 atoms, 18 k-points, 7 steps) on 16 vCPUs, summing to 6.0 min.", "r²SCAN single point with band energies, 5 runs (spin-polarised): from 72 s (44 atoms, 160 k-points, bands at 17 k-points) to 68 min (88 atoms, 45 k-points, bands at 86 k-points) on 16 vCPUs, summing to 2.1 h.", "r²SCAN single point with band energies (44 atoms, 24 k-points, bands at 12 k-points, spin-polarised): 88 s on 4 vCPUs (Intel Xeon Platinum 8488C).", "r²SCAN+SOC single point with band energies (44 atoms, 24 k-points, bands at 12 k-points): 11 min on 16 vCPUs (AMD EPYC).", "The learned potential PET-MAD, first guess at the structure, which DFT may not use (22 atoms): 15 s on 4 vCPUs (Intel Xeon).", "r²SCAN single point, 3 runs (22 atoms): from 24 s (36 k-points, spin-polarised) to 25 s (128 k-points) on 4 vCPUs (Intel Xeon), summing to 74 s.", "r²SCAN relaxation (22 atoms, 36 k-points, 5 steps): 14 s on 16 vCPUs (Intel Xeon).", "r²SCAN relaxation (22 atoms, 3×3×3 k-mesh, 6 steps): 17 s on 4 vCPUs (Intel Xeon).", "r²SCAN single point with band energies (22 atoms, 36 k-points, bands at 55 k-points): 22 s on 16 vCPUs (Intel Xeon).", "r²SCAN single point with band energies, 2 runs (22 atoms, 36 k-points): 18 s (bands at 8 k-points) and 32 s (bands at 10 k-points) on 4 vCPUs (Intel Xeon).", "The learned potential PET-OMat, relaxations of the shaken end members, with the choice of their supercell (88 atoms): 1.8 min on 4 vCPUs (AMD EPYC).", "icet and the learned potential PET-OMat, search for a special quasirandom structure, and its relaxation to start DFT from, 2 runs (88 atoms): 1.7 to 1.9 min each on 4 vCPUs (AMD EPYC).", "HSE06 single point with band energies (88 atoms, 6 k-points, bands at 3 k-points, spin-polarised): 22 min on 32 vCPUs (Intel Xeon).", "Together these used 55 vCPU-hours.", "Of these, the runs added for a random alloy's supercell (methods run: r²SCAN, a learned potential, HSE06) used 52 vCPU-hours.", "A calculation may also rest on runs that weren't added for it.", "Its runs, timed or not, include those on its pure end members."]}}